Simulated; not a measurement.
{"formula": "PtZn", "space_group": "P4/mmm", "property": "electron–phonon coupling and superconductivity", "method": {"name": "Harmonic phonons and their coupling to the electrons by linear response in PBEsol, with spin–orbit coupling, and then the isotropic Eliashberg equations, with an assumed μ* of 0.13, the conventional value (arXiv:cond-mat/9604124), which we take at the phonons' root mean square energy", "program": "dft", "known_error": "In our tests on 11 heavy superconductors it gave 0.4 to 3.4 times the measured transition temperatures, and typically 0.8 times."}, "notes": ["The mesh of phonons stands for a supercell 12 Å wide. The electrons' smearing of 0.4 eV, with which the phonons were calculated, can hide a weak charge-density wave. For the sums over the Fermi surface, the phonons and their coupling were interpolated onto a much denser mesh.", "A transition temperature of zero means that none was found down to 0.1 K.", "It's in PBEsol since the DFT code's linear response in r²SCAN doesn't take spin–orbit coupling."], "caution": "Some of these results are doubtful; see the notes after them.", "values": {"electron_phonon_coupling_lambda": 0.15, "lambda_by_the_element_that_moves": {"Pt": 0.1, "Zn": 0.05}, "three_lowest_branches_share_of_lambda_percent": 78, "most_strongly_coupled_share_of_the_zone_that_gives_half_of_lambda_percent": 36, "superconducting_temperature_K": 0.0, "superconducting_temperature_at_other_mu_star_K": {"0.10": 0, "0.16": 0}, "superconducting_temperature_anisotropic_K": 0.0, "sommerfeld_coefficient_with_phonon_enhancement_mJ_per_K2_per_mol_of_formula_units": 1.2, "states_of_both_spins_at_fermi_level_per_eV_per_atom": 0.22, "plasma_energy_eV": 7.1, "root_mean_square_fermi_speed_1e6_m_per_s": 1.1, "coupling_weighted_logarithmic_mean_phonon_energy_meV": 12, "coupling_weighted_root_mean_square_phonon_energy_meV": 15, "lambda_times_mean_square_phonon_energy_meV2": 33, "phonon_energy_below_which_half_of_lambda_lies_meV": 12, "highest_phonon_energy_meV": 28}, "structure": {"cell": {"a": 2.855, "c": 3.471}, "sites": [["Pt", "1a", 0, 0, 0], ["Zn", "1d", 0.5, 0.5, 0.5]], "relaxed_in": "r²SCAN", "starting_structure": "a measured one from the Crystallography Open Database"}, "ground_state": {"method": "r²SCAN", "program": "dft", "energy_above_hull_meV_per_atom": 0, "magnetic_order": "none"}, "notes_on_the_results": {"notes": ["The values aren't for the structure given, but for the one to which it relaxes again in PBEsol without spin–orbit coupling, where its volume is 1.4% smaller.", "With an eighth of the points on the mesh for the Fermi surface, λ comes out within 1%. The full mesh's density of states is within 3% of the converged one. The phonons' own mesh wasn't refined. At q = (0, 0, 0.5), q = (0.5, 0, 0), q = (0.5, 0, 0.5) and q = (0.5, 0.5, 0) in the reciprocal axes of the cell that is given, where a distortion would double the primitive cell, the phonons are merely interpolated, so an instability there could be missed.", "The remaining notes are on the crystal's structure and ground state.", "Learned potentials relaxed some other structures of this formula and put them higher, and DFT didn't calculate them, so one may still be lower."]}, "run_times": {"this_property": ["PBEsol single point (2 atoms, 288 k-points): 4 s on 4 vCPUs (AMD EPYC).", "PBEsol relaxation, 2 runs (2 atoms): 9 s (3,136 k-points, 6 steps) and 11 s (7,514 k-points, 4 steps) on 4 vCPUs (AMD EPYC).", "PBEsol+SOC DFPT electron–phonon coupling with its ground state, Boltzmann resistivity and Eliashberg equations (2 atoms, 1,458 k-points, 54-point q-mesh, 27,648-point fine k- and q-mesh): 19 min on 60 vCPUs (AMD EPYC).", "Together these used 19 vCPU-hours."]}}